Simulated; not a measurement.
{"formula": "Nd3CuSiS7", "space_group": "P6_3", "property": "orbital make-up of the electronic states", "method": {"name": "r²SCAN, with Löwdin's projections of the states", "program": "our DFT code", "known_error": "In our tests on 61 crystals, our DFT code and VASP agreed within 0.05 eV on a centre and 1 point on a share nine times in ten, but another choice of orbitals often changes a share by 10 to 60% of itself, and typically moves a centre by 0.1 eV, or by 0.3 for an early metal's d and 0.7 for a metal's p."}, "notes": ["Our DFT code projects the states on free atoms' orbitals, made orthogonal by Löwdin's method, and our own script averages over energy, so counts and shares are approximate.", "A shell's centre is the mean energy of the middle 80% of its filled states, over all its element's atoms, and its marks are the means around their 10% and 90% points. Its count includes its share of the bonds, so a formally empty shell has one too.", "Energies are from the valence-band top, and states are counted down to −12 eV, or −17 for Nd 5d, Si 3p and S 3p. A shell may have gaps between its marks, so its centre is a mean and needn't be a level. Weight in a distant band can pull a mark far out, and the centre too.", "The shares of the highest filled and the lowest empty state are means over any states that are degenerate with them. Those within 0.3 eV can differ, since a flatter band nearby can outweigh that state.", "The rest of the states lies in shells that aren't named, such as most elements' outer s, or in no orbital, as between the atoms. Most metals' empty p shells aren't projected on, so their neighbours' counts and shares take in part of that weight.", "The d shell of Nd is wide enough to take in part of the neighbours' states, so its weight in the filled states can be too high.", "The remaining notes are on the crystal's structure and ground state.", "Nd is calculated as trivalent, with its 4f electrons held in the core, so their moment and levels are left out. Its PAW file is pslibrary's, regenerated with an added f projector that was set by agreement with VASP.", "r²SCAN puts Cu's and Ag's filled d levels too high, so such a compound's gap is typically 0.6 to 1.1 eV too narrow, and can close."], "values": {"filled_shells": {"Nd 5d": {"electrons_per_atom": 1.8, "centre_eV": null, "lower_mark_eV": null, "upper_mark_eV": -0.9}, "Cu 3d": {"electrons_per_atom": 9.7, "centre_eV": -1.62, "lower_mark_eV": -3.3, "upper_mark_eV": -0.3}, "Si 3p": {"electrons_per_atom": 2.2, "centre_eV": null, "lower_mark_eV": null, "upper_mark_eV": -3.2}, "S 3p": {"electrons_per_atom": 4.7, "centre_eV": -2.61, "lower_mark_eV": -4.7, "upper_mark_eV": -0.9}}, "shares_within_0.3_eV_of_the_valence_band_top_percent": {"S 3p": 56, "Cu 3d": 35, "Nd 5d": 7, "the rest": 3}, "shares_within_0.3_eV_of_the_conduction_band_bottom_percent": {"Nd 5d": 81, "S 3p": 6, "Si 3p": 3, "the rest": 11}, "shares_of_the_highest_filled_state_percent": {"S 3p": 63, "Cu 3d": 29, "Nd 5d": 5, "the rest": 3}, "shares_of_the_lowest_empty_state_percent": {"Nd 5d": 82, "Si 3p": 3, "S 3p": 3, "the rest": 12}}, "structure": {"cell": {"a": 10.19, "c": 5.782}, "sites": [["Nd", "6c", 0.1246, 0.357, 0], ["Cu", "2a", 0, 0, 0.4748], ["Si", "2b", "1/3", "2/3", 0.5871], ["S", "2b", "1/3", "2/3", 0.2238], ["S", "6c", 0.087, 0.2506, 0.4844], ["S", "6c", 0.113, 0.5881, 0.7292]], "relaxed_in": "r²SCAN", "starting_structure": "a calculated one from the Materials Project"}, "ground_state": {"method": "r²SCAN", "program": "our DFT code", "energy_above_hull_meV_per_atom": 0, "magnetic_order_without_4f_moments": "none"}, "notes_on_the_results": {"notes": ["Part of Nd 5d lies far down, among the s bands, which pull its lower mark down to −11.2 eV, and can pull its centre too, which comes out at −3.46 eV, so neither is given as a value.", "Part of Si 3p lies far down, among the s bands, which pull its lower mark down to −12.8 eV, and can pull its centre too, which comes out at −7.19 eV, so neither is given as a value."]}, "run_times": {"this_property": ["Our DFT code, r²SCAN single point with density of states (24 atoms, 45 k-points, 490-point k-mesh for the density of states): 63 s on 16 vCPUs (AMD EPYC)."]}}